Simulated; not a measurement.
{"formula": "Zn2Te3O8", "space_group": "C2/c", "property": "point defect", "of": {"defect": "interstitial H"}, "method": {"name": "r²SCAN supercell at one k-point, searched from several starting structures in PBEsol, corrected for its size, and set against HSE06's band edges", "program": "VASP 6.6.1, with our DFT code for the band edges and the permittivity, and pydefect 0.10.1 for the correction", "known_error": "This sort of defect wasn't checked systematically, but donors' levels deeper than 0.1 eV were 0.4 eV from measured ones on average, and anion vacancies' 0.6 eV; formation energies were 0.5 eV off for Schottky and Frenkel pairs, nearly all in halides, and a like calculation of neutral oxygen vacancies was 0.8 eV off."}, "notes": ["Charges from +1 to −1 were calculated, in a supercell of 78 atoms whose images lie 10.0 Å apart. There, at one mean-value k-point, away from Γ, VASP relaxed ten defect structures with PBEsol, and then, with r²SCAN, the best at each charge that the defect held. A relaxation stops, often at its first step in the second functional, once it is predicted to gain under 4 meV more in the first or 8 meV in the second, and that gain is counted. One that runs out of steps may have up to 50 meV left. The size correction (after Kumagai and Oba) uses a static permittivity of 10 to 29 by axis.", "The band edges are HSE06's, by our DFT code, 4.8 eV apart. Aligned by the mean electrostatic potential, HSE06's valence-band top lies 0.59 eV below r²SCAN's, and its conduction-band bottom 0.30 eV above r²SCAN's, whose gap is 3.87 eV with the supercell's settings. These values leave out spin–orbit coupling, which narrows the ground state's gap by 0.03 eV. Unless it is said below, a deep level stays put while those edges move, so its depth changes by that edge's shift.", "Only its likeliest places were calculated, so a lower one may have been missed. Only the nearest neighbours are listed, so longer bonds may be left out.", "The remaining notes are on the crystal's structure and ground state.", "The gap in r²SCAN is typically 20 to 30% too narrow, by our tests."], "caution": "Some of these results are doubtful; see the notes after them.", "structure": {"cell": {"a": 12.696, "b": 5.192, "c": 11.833, "beta": 99.71}, "sites": [["Zn", "8f", 0.2275, 0.2197, 0.3427], ["Te", "4e", 0, 0.8664, 0.25], ["Te", "8f", 0.1368, 0.2035, 0.0534], ["O", "8f", 0.0815, 0.0908, 0.3545], ["O", "8f", 0.1133, 0.1037, 0.6411], ["O", "8f", 0.1971, 0.388, 0.1863], ["O", "8f", 0.2355, 0.5179, 0.4624]], "relaxed_in": "r²SCAN", "starting_structure": "a measured one from the Crystallography Open Database"}, "values": {"stable_charges": null, "transition_levels": null, "formation_energy_with_fermi_level_at_valence_band_top_eV": null, "formation_energy_with_fermi_level_in_mid_gap_eV": null}, "ground_state": {"method": "r²SCAN", "program": "our DFT code", "energy_above_hull_meV_per_atom": 0, "magnetic_order": "none"}, "notes_on_the_results": {"notes": ["The defect's levels aren't settled, since at a charge of 0 a run didn't finish or didn't settle.", "The study goes on without counting those runs of the defect, so none of the numbers below is settled. As the Fermi level rises through the gap, the defect's charge goes from +1 to −1. (+1/−1) lies 3.21 eV above the valence-band top and 1.54 eV below the conduction-band bottom. It takes more than one electron at once (negative U), and there the charge 0 lies 0.27 eV higher. A missing state could only deepen the donor and acceptor levels.", "At a charge of +1, it has 1 O at 0.97 Å. At a charge of −1, it has 1 Te at 1.74 Å.", "Formation energy, not settled: 0.74 eV with the Fermi level in mid-gap (−1.63 eV at the valence-band top and 0.04 eV at the conduction-band bottom), under the conditions of growth that favour the defect most, with a chemical potential, counted from the element at 0 K, of −0.73 eV for H, in equilibrium with elemental Te, solid H₂O from the Materials Project and solid Zn(OH)₂ from the Materials Project. Steam and other gaseous compounds are counted only as solids at 0 K, so in a crystal that hydrogen reduces easily the true energy is higher. Where the energy is below zero, the defect would form until it had moved the Fermi level. From H₂ gas at 1000 K and 1 bar, whatever else that would form, H⁺ costs −1.65 eV with the Fermi level at the valence-band top.", "At a charge of −1 the defect can capture a hole from the valence-band top, which frees 2.94 eV. Its luminescence isn't settled, since its levels aren't, so these numbers are only for information. The atoms then rearrange, by 11.2 amu^½ Å in mass-weighted distance, and give 2.14 eV to phonons, so the emission peaks at 0.80 eV. Of that relaxation, 0.27 eV is the correction for the cell's size, mostly for the ions' polarisation beyond it. The motion and its forces are only those within the cell. An atom moves by 1.5 Å or more, so that distance is too long if a like site lies nearer. By the forces that set off that motion, the phonons' mean energy is 25 meV, and so the Huang–Rhys factor is 86. That makes the band 0.54 eV wide at half its height in the cold, and 0.81 eV at 300 K. The two states' parabolas cross 0.08 eV up, which is the classical barrier to capture without light. Any error in HSE06's gap passes into these energies. This capture is at the level (0/−1), 2.94 eV above the valence-band top and 1.81 eV below the conduction-band bottom. That isn't among the levels above, since the state at a charge of 0 misses being stable by 0.27 eV where it comes nearest. In that state, with one unpaired electron and 56% of the atoms' spin on one Te, it has 1 O at 0.97 Å.", "At a charge of 0 at least one starting structure didn't settle, or rearranged the whole cell, and is left out."]}, "run_times": {"this_property": ["Our DFT code, r²SCAN single point (26 atoms, 24 k-points): 10 s on 4 vCPUs (AMD EPYC 9R45).", "Our DFT code, HSE06 single point with band energies (26 atoms, 16 k-points, bands at 4 k-points): 2.2 min on 16 vCPUs (AMD EPYC).", "Our DFT code, r²SCAN single point with band energies (26 atoms, 60 k-points, bands at 4 k-points): 21 s on 4 vCPUs (Intel Xeon 6975P-C).", "Our DFT code, r²SCAN DFPT Γ-point phonons, permittivity and Born charges with their ground state (26 atoms, 24 k-points, further k-points of its own for the field's response): 78 s on 16 vCPUs (Intel Xeon).", "pydefect, finite-size charge corrections, 11 runs: 2 to 3 s each on 4 vCPUs (AMD EPYC), summing to 27 s.", "Its runs, timed or not, include those on the perfect crystal, and any on an element, but not those behind its hull of competing phases."]}}